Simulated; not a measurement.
{"layers_of": "N(CH3)3", "formula": "C3H9N", "series": "Only the coverage changes.", "face": "CoAl(110)", "about": "Part of a network of reactions for the thermal atomic layer deposition of CoAl on itself. The slab was cut from the crystal at rev-vdW-DF2's lattice (a = 2.839 Å), and is 6.2 Å thick, with its lowest 50% of atoms held and Al and Co outermost. It's the face that NiAl and RhAl have lowest in rev-vdW-DF2, and its surface energy is 5% above that of CoAl's own lowest, (210), at the middle of the film's range of chemical potentials. In rev-vdW-DF2's tests of this slab with Cl, CO and an adatom, a finer k-mesh than the energies' moved an energy of adsorption by up to 0.02 eV (0.8%), a wider cell (where the site was the same) by 0.006 eV (0.3%), and more held layers by 0.04 eV (1.9%), where the percentages are of those energies' mean size. The clean slab has no moment in rev-vdW-DF2, but r²SCAN+rVV10 has a magnetic state that is 41 meV an atom lower, which isn't used.", "method": "Plane-wave PAW DFT in our DFT code. rev-vdW-DF2 made the structures and vibrations, from starts that learned potentials proposed, and r²SCAN+rVV10, optB88-vdW and RPBE are single points on those structures. optB88-vdW is close kin to rev-vdW-DF2, so their agreement shows little. RPBE has no dispersion, so it binds large fragments too weakly, to the slab and to each other. A star marks what is adsorbed. Energies are electronic, with no zero-point energy unless they say so. PET-MAD ran with D3 dispersion. The slab is Al32Co32, with its lowest 32 atoms held, in a cell of 0.91 nm² by 25 Å, with a dipole correction. Its k-mesh is 2×2 shifted for structures and 3×3 shifted for energies, which are extrapolated from a Gaussian smearing of 0.2 eV. Each energy had a search for lower electronic states. rev-vdW-DF2's also tested for a magnet, and the other methods have spin only where it found one. Each layer is the lowest that was found with every copy whole and touching the slab, and with no atom of the slab over about 1.8 Å from its site. It has to repeat with the cell, so an order that doesn't fit is missed. Copies may not come within bonding distance, of about 1.25 single bonds, except by metal, Si or B atoms, or as bare P. Nothing here tests a layer against breaking up, or against a compound of the film.", "known_errors": ["Against 9 binding energies of H, O and small molecules on Ru, Rh and Ir, derived from measurements, the mean absolute error was 0.33 eV (29% of the mean size) in rev-vdW-DF2, 0.49 (43%) in r²SCAN+rVV10, 0.33 (29%) in optB88-vdW and 0.29 (25%) in RPBE. In rev-vdW-DF2, all of them were too strong. RPBE's error is mostly that of NH₃ and two alkanes, which it binds too weakly or not at all. In rev-vdW-DF2, 7 differences between them of over 0.2 eV (0.61 on average) were 25% off, and 100% had the right sign. So rev-vdW-DF2 missed our pass mark (0.2 eV and 25%, with differences under 50% off and 85% right in sign). Trends between faces are barely tested. No measured case had a halogen, a precursor or a large ligand, or was on Mo or a compound.", "Against the 7 densest layers seen in vacuum on Ru and Rh, the mean absolute error was 0.10 of a layer (17% of the mean size) in rev-vdW-DF2, 0.14 (23%) in r²SCAN+rVV10, 0.10 (17%) in optB88-vdW and 0.08 (14%) in RPBE. Ours end where one more molecule binds by under 30 kT, partly at assumed temperatures, and Cl's and Br's were 56% and 31% too dense in rev-vdW-DF2, though slow sticking may limit the measured ones. Against 2 measured falls of binding with coverage on Ru, the mean absolute error was 0.18 eV (41% of the mean size) in rev-vdW-DF2, 0.15 (34%) in r²SCAN+rVV10, 0.18 (40%) in optB88-vdW and 0.07 (16%) in RPBE. So rev-vdW-DF2 met our pass mark (20% in the layers, and 0.2 eV and 50% in the falls). No measured case was of a large ligand, or on Mo or a compound.", "For 42 random fragments and faces, a search twice as long from another seed differed by 0.010 eV a copy on average over 216 counts (4% of their mean change with coverage), and 0.24 at worst, where no atom of the slab had moved by over 0.8 Å. Where one had, it was 0.037 eV a copy on average over 69 counts (11% of their mean change with coverage), and 0.23 at worst.", "In 54 random cases with no spin in the narrower cells, VASP's r²SCAN+rVV10 gave the changes in a copy's mean energy with coverage within 0.011 eV of this program's on average (2.4% of their mean size), and 0.05 eV at worst."], "search": "At each count the learned potential PET-MAD began 80 to 96 relaxations, of ordered and random arrangements and of changes to the lowest. Another learned potential also ranked the lowest, with short anneals. DFT relaxed up to 5 of each count, and a lower one may exist.", "reaction": "N(CH3)3(g) → N(CH3)3*", "how_to_read": "A further copy's energy is the mean for those added since the row before. Structures have z from the clean slab's highest atom, and leave out H. Distances between copies leave out H.", "clean_face_in_rev-vdW-DF2": {"sides_Å": [[9.83, 0.0], [-3.28, 9.27]], "repeats_of_its_smallest_cell": 8, "work_function_eV": 5.0, "highest_atoms_Å": "Al 4.92 6.95 -2.12; Al 0.00 6.95 -2.12; Al 3.28 4.64 -2.12; Al 6.56 2.32 -2.12; Al -1.64 4.64 -2.12; Al 1.64 2.32 -2.12; Al 1.64 9.27 -2.12; Al -3.28 9.27 -2.12; Co 5.74 4.64 -2.14; Co 0.82 4.64 -2.14; Co 4.10 2.32 -2.14; Co 4.10 9.27 -2.14; Co -0.82 2.32 -2.14; Co -0.82 9.27 -2.14; Co 2.46 6.95 -2.14; Co -2.46 6.95 -2.14; Al 6.56 5.80 0.00; Al 1.64 5.79 0.00; Al 4.92 3.48 0.00; Al 8.19 1.16 0.00; Al 0.00 3.48 0.00; Al 3.28 1.16 0.00; Al 3.28 8.11 0.00; Al -1.64 8.11 0.00; Co 4.10 5.80 -0.20; Co -0.82 5.80 -0.20; Co 2.46 3.48 -0.20; Co 5.74 1.16 -0.20; Co 7.37 3.48 -0.20; Co 0.82 1.16 -0.20; Co 0.82 8.11 -0.20; Co 5.73 8.11 -0.20"}, "layers": [{"copies": 1, "per_nm²": 1.1, "each_further_copy_eV": {"rev-vdW-DF2": -0.93, "r²SCAN+rVV10": -0.97, "optB88-vdW": -1.02, "RPBE": -0.07, "range": "0.95 eV, 127% of their mean size (0.09 eV without RPBE)", "signs": "agree"}, "in_rev-vdW-DF2": {"copies_by_their_bonds": {"N to 1 Al": 1}, "bonds_to_the_slab_Å": {"N–Al": "2.24"}, "mean_bader_charge_e": -0.1, "work_function_eV": 3.8, "largest_move_of_a_slab_atom_Å": 0.35, "structure_Å": "C 4.52 8.73 3.09; N 3.28 8.11 2.59; C 3.21 6.72 3.08; C 2.11 8.87 3.10"}}, {"copies": 2, "per_nm²": 2.2, "each_further_copy_eV": {"rev-vdW-DF2": -0.57, "r²SCAN+rVV10": -0.71, "optB88-vdW": -0.65, "RPBE": 0.53, "range": "1.24 eV, 202% of their mean size (0.14 eV without RPBE)", "signs": "differ, but only by RPBE's"}, "mean_of_all_copies_eV": {"rev-vdW-DF2": -0.75, "r²SCAN+rVV10": -0.84, "optB88-vdW": -0.83, "RPBE": 0.23}, "in_rev-vdW-DF2": {"copies_by_their_bonds": {"N to 1 Al": 1, "N to 1 Co": 1}, "bonds_to_the_slab_Å": {"N–Al": "2.35", "N–Co": "2.29"}, "to_the_nearest_other_copy_Å": "3.91", "mean_bader_charge_e": -0.06, "work_function_eV": 3.15, "largest_move_of_a_slab_atom_Å": 0.35, "structure_Å": "C 6.56 6.97 3.23; N 6.28 5.63 2.67; C 7.22 4.64 3.21; C 4.90 5.25 3.04; C -0.07 9.18 2.90; N 0.96 8.27 2.34; C 2.26 8.76 2.84; C 0.73 6.93 2.92"}}], "denser_layers": "With 3 copies DFT's relaxations left no such layer: a copy rose out of contact with the slab (7 starts). So the last row is where the search ended, and a real layer may saturate before or after it.", "whether_the_methods_agree_on_further_copies": {"margin_eV": 0.05, "on_each_member's_sign": {"agree": 1, "disagree": 1}, "on_each_pair's_order": {"agree": 1, "disagree": 0}}, "run_times": ["a search for a fragment's layers with the learned potential PET-MAD (116 atoms): 1,025 s on 16 vCPUs (AMD EPYC).", "anneals by molecular dynamics, and relaxations with a learned potential, and not DFT, 3 runs (77 to 103 atoms): 24 to 156 s each on one shared H100.", "relaxations with a learned potential, and not DFT, 3 runs (77 to 103 atoms): 1 to 3 s each on one shared H100.", "rev-vdW-DF2 relaxation of a slab in our DFT code, 18 runs (64 to 103 atoms): 17 to 316 s each on 16 vCPUs (AMD EPYC, Intel Xeon).", "rev-vdW-DF2 single point on a slab in our DFT code, with a search for lower electronic states, 4 runs (64 to 90 atoms): 11 to 445 s each on 16 vCPUs (AMD EPYC).", "r²SCAN+rVV10 single point on a slab in our DFT code, with a search for lower electronic states, 3 runs (64 to 90 atoms): 66 to 128 s each on 16 vCPUs (AMD EPYC).", "optB88-vdW single point on a slab in our DFT code, with a search for lower electronic states, 3 runs (64 to 90 atoms): 23 to 46 s each on 16 vCPUs (AMD EPYC).", "RPBE single point on a slab in our DFT code, with a search for lower electronic states, 3 runs (64 to 90 atoms): 18 to 40 s each on 16 vCPUs (AMD EPYC)."]}